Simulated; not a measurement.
{"subject": "AlAs with C on 3.12% of the Al sites (6.8×10²⁰ cm⁻³)", "series": ["Dopants on 3.12% of the Al sites of AlAs (6.8×10²⁰ cm⁻³)", "C on Al in AlAs"], "host": {"name": "AlAs", "space_group": "F-43m", "conventional_vectors_ang": {"a": [5.679, 0.0, 0.0], "b": [0.0, 0.0, 5.679], "c": [0.0, -5.679, 0.0]}, "about": "Its lattice was relaxed beforehand in our DFT code, with r²SCAN.", "conduction_edge_at": "X", "valence_edge_at": "Γ"}, "cell": {"about": "One neutral dopant in a periodic cell with the undoped lattice, so the dopants form an ordered array, all of them substitutional, with no pairs, clusters or compensating defects. It doesn't show whether so much can be dissolved, or how much of it would be active in a real sample. In particular, one neutral dopant can't form a negative DX centre by taking another's electron.", "formula": "Al31As32C", "nearest_dopants_apart_ang": 11.4, "vectors_ang": [[11.357, 0.0, 0.0], [0.0, 11.357, 0.0], [0.0, 0.0, 11.357]]}, "structure": {"method": "r²SCAN in VASP 6.6.1 (our patched build), on a k-mesh of 3×3×3, through Γ, with our own optimiser. PBEsol first relaxed 6 starts with no symmetry in a cell of 64 atoms: the dopant on its site, with its neighbours moved out or in, with a bond broken in either of two ways, and shaken. r²SCAN then relaxed the lowest few there, each with the symmetry that it nearly had, and the best once more with no symmetry and a bond stretched. A form with less symmetry is taken only if it's lower by about 0.03 eV. In r²SCAN, a dopant whose valence differs from the replaced atom's began with a moment, and unless one is given lost it, or was lower without it. A hybrid's own relaxation, which wasn't run, might trap a carrier that this leaves free.", "site": "Al site, beside 4 As", "point_group": "-43m", "keeps_the_site's_symmetry": true, "dopant's_move_ang": 0.0, "bonds_ang": ["As 2.181", "As 2.181", "As 2.181", "As 2.181"], "the_replaced_atom's_bonds_ang": ["As 2.459", "As 2.459", "As 2.459", "As 2.459"], "atoms_near_the_dopant_ang": ["C 0.000 0.000 0.000", "As 1.259 -1.259 -1.259", "As 1.259 1.259 1.259", "As -1.259 -1.259 1.259", "As -1.259 1.259 -1.259", "Al -0.012 2.785 2.785", "Al 0.012 2.785 -2.785", "Al 0.012 -2.785 2.785", "Al -0.012 -2.785 -2.785", "Al 2.785 -0.012 2.785", "Al 2.785 0.012 -2.785", "Al 2.785 2.785 -0.012", "Al 2.785 -2.785 0.012", "Al -2.785 0.012 2.785", "Al -2.785 -0.012 -2.785", "Al -2.785 2.785 0.012", "Al -2.785 -2.785 -0.012"]}, "lattice_strain": {"method": "r²SCAN in VASP 6.6.1 (our patched build): the doped cell's stress, less the undoped cell's and corrected for the plane waves' cutoff and the forces left on its atoms, over the host's stiffness. This is the strain that would free the cell, to first order, averaged over the dopant's orientations. It includes the free carriers' own effect. The bands below are at the undoped lattice, and the gap's further change is the undoped host's under this strain, in r²SCAN.", "known_error": "Against measured lattices, for 17 dopants in Si, Ge, diamond, GaAs, GaSb and two oxides, the median error in the strain over the dopants' density was 0.25 Å³, or 9%, with every sign right, which passed our check. In those oxides, Nb's in SrTiO₃ was 1% too large, and Sn's in In₂O₃ 37% too small. It has no layered host.", "mean_linear_strain_percent": -0.452, "linear_strain_over_the_dopants'_density_ang3": -6.62, "gap's_further_change_eV": -0.02}, "bands": {"method": "Each method is a self-consistent run in VASP 6.6.1 (our patched build) on the structure above, with a Gaussian smearing of 0.08 eV and no spin–orbit coupling. Our own script unfolds its orbitals by projecting them on the host's Bloch states. A doped cell's band edge is where most of the weight of the host's edge state has gone, so the dopant's own states may lie in the gap beyond it. Where the dopant splits degenerate states, an edge or valley is the mean of those that fold onto one k-point of the cell. Changes are from the same cell with no dopant, and an edge's own shift is against the mean potential at the cores of the host's atoms beyond the dopant's neighbours. A share on an atom is that of the weight within all the atoms' spheres. Carriers count as free where over half of their orbital (or 35%, if that gives a whole number of them) lies on the host's few states nearest the edge, or nearly all on its nearest dozen, and the edge itself holds some. Two filled orbitals that share one such state evenly count as one. The plane waves reach 430 eV, with the PAW files Al_GW, As_GW and C_GW. Levels are from the doped cell's valence edge, and their ranges are over the k-points that were run. The dopant's own are the states with over a quarter of their weight on it, within the energies that were looked at.", "known_error": "Which of a dopant's carriers are bound, and its own levels, weren't checked against measurements, and one dopant in a cell can't be a mixture of charge states. Mo on 6.25% of In₂O₃'s In sites has no free electrons here in HSE06, though measured Mo-doped films have 2 to 5×10²⁰ cm⁻³. In our tests on F in ZnO and Al in Si, a cutoff of 620 eV with finer grids moved the meta-GGAs' change of gap, Fermi level and mass by at most 1%. For Al in 54 atoms of Si, a finer k-mesh moved HSE06's by 3%, 1% and under 1%. The array's shape matters. For 147 dopants in two shapes of cell, scaled to one concentration, r²SCAN's change of gap differed by a median of 0.012 eV (28% of it), and for one in ten by over 0.04 eV, or more than its own size.", "HSE06, a screened hybrid": {"k_mesh": "2×2×2, shifted off Γ", "spin": "It was started with a moment, and the array's moments are all parallel. An edge's level is the two spins' mean.", "outcome": "It gives no free carriers.", "moment_bohr_magnetons": {"cell": 1.0, "in_the_dopant's_sphere": 0.12, "in_its_neighbours'": 0.18}, "undoped_gap_eV": 2.086, "gap_change_eV": -0.03, "conduction_edge": {"shift_eV": -0.007, "weight_kept_percent": 94, "on_the_dopant_percent": 3.8, "minority_spin_over_majority_eV": 0.042}, "valence_edge": {"shift_eV": 0.022, "weight_kept_percent": 98, "on_the_dopant_percent": 0.6, "minority_spin_over_majority_eV": 0.014}, "gap_between_the_cell's_filled_and_empty_bands_at_the_k_points_run_eV": 0.041, "conduction_band_at_the_level_that_one_electron_for_each_dopant_would_reach": {"slope_over_the_undoped_band's": 0.8, "at_each_pair_of_k_points": [0.86, 0.76], "with_only_the_seven_nearest_put_down_to_the_array": 0.8, "with_the_array's_own_slowing": 0.69, "weight_kept_percent": 67, "on_the_dopant_percent": 11.0, "mostly_in_its_shell": "p", "on_the_replaced_atom_when_undoped_percent": 1.8}, "impurity_bands_in_the_gap": [{"spin": "majority", "range_at_its_few_k_points_eV": [0.88, 1.37], "on_the_dopant_percent": 23, "on_its_neighbours_percent": 40, "can_hold_electrons": 1}, {"spin": "minority", "range_at_its_few_k_points_eV": [1.41, 1.91], "on_the_dopant_percent": 22, "on_its_neighbours_percent": 36, "can_hold_electrons": 1}], "energies_looked_at_eV": [-1.1, 4.0], "notes": ["The cell's own gap is narrower than that between these edges, since other states lie between them.", "Its k-mesh is too coarse to give a wide band's mean level or filling, and may part one such band into several entries."]}, "r²SCAN, a meta-GGA": {"k_mesh": "6×6×6, shifted off Γ", "spin": "It was started with a moment, and the array's moments are all parallel. An edge's level is the two spins' mean.", "outcome": "It gives no free carriers to the host's bands. The Fermi level lies in a partly filled band of the dopant's own making.", "moment_bohr_magnetons": {"cell": 0.68, "in_the_dopant's_sphere": 0.1, "in_its_neighbours'": 0.13}, "undoped_gap_eV": 1.807, "gap_change_eV": -0.037, "conduction_edge": {"shift_eV": -0.015, "weight_kept_percent": 93, "on_the_dopant_percent": 4.8, "minority_spin_over_majority_eV": 0.023}, "valence_edge": {"shift_eV": 0.021, "weight_kept_percent": 98, "on_the_dopant_percent": 0.5, "minority_spin_over_majority_eV": 0.01}, "conduction_band_at_the_level_that_one_electron_for_each_dopant_would_reach": {"slope_over_the_undoped_band's": 0.77, "at_each_pair_of_k_points": [0.83, 0.73], "with_only_the_seven_nearest_put_down_to_the_array": 0.76, "with_the_array's_own_slowing": 0.65, "weight_kept_percent": 62, "on_the_dopant_percent": 14.0, "mostly_in_its_shell": "p", "on_the_replaced_atom_when_undoped_percent": 1.8}, "impurity_bands_in_the_gap": [{"spin": "majority", "mean_eV": 1.15, "range_eV": [0.78, 1.24], "filled_percent": 84, "on_the_dopant_percent": 23, "on_its_neighbours_percent": 41, "can_hold_electrons": 1}, {"spin": "minority", "mean_eV": 1.36, "range_eV": [0.99, 1.46], "filled_percent": 16, "on_the_dopant_percent": 23, "on_its_neighbours_percent": 39, "can_hold_electrons": 1}], "energies_looked_at_eV": [-1.1, 3.2]}, "TASK, a meta-GGA made for band gaps": {"k_mesh": "6×6×6, shifted off Γ", "spin": "It was started with a moment, and the array's moments are all parallel. An edge's level is the two spins' mean.", "outcome": "It gives no free carriers.", "moment_bohr_magnetons": {"cell": 0.93, "in_the_dopant's_sphere": 0.15, "in_its_neighbours'": 0.18}, "undoped_gap_eV": 2.452, "gap_change_eV": -0.061, "conduction_edge": {"shift_eV": -0.028, "weight_kept_percent": 91, "on_the_dopant_percent": 6.5, "split_in_the_majority_spin_between": [{"shift_eV": -0.059, "weight_percent": 91}, {"shift_eV": 0.75, "weight_percent": 7}], "minority_spin_over_majority_eV": 0.062}, "valence_edge": {"shift_eV": 0.034, "weight_kept_percent": 98, "on_the_dopant_percent": 0.5, "minority_spin_over_majority_eV": 0.018}, "gap_between_the_cell's_filled_and_empty_bands_at_the_k_points_run_eV": -0.026, "impurity_bands_in_the_gap": [{"spin": "majority", "mean_eV": 1.39, "range_eV": [1.09, 1.47], "filled_percent": 96, "on_the_dopant_percent": 25, "on_its_neighbours_percent": 45, "can_hold_electrons": 1}, {"spin": "minority", "mean_eV": 1.75, "range_eV": [1.45, 1.82], "filled_percent": 4, "on_the_dopant_percent": 25, "on_its_neighbours_percent": 44, "can_hold_electrons": 1}], "dopant's_own_levels": [{"shell": "p", "lies": "in the conduction band", "spin": "majority", "mean_eV": 2.94, "range_eV": [2.7, 3.38], "filled_percent": 0, "on_the_dopant_percent": 27}], "energies_looked_at_eV": [-1.1, 4.0], "notes": ["The cell's own gap is negative, as its filled and empty bands overlap."]}, "LAK, a meta-GGA made for gaps and bonding": {"k_mesh": "6×6×6, shifted off Γ", "spin": "It was started with a moment, and the array's moments are all parallel. An edge's level is the two spins' mean.", "outcome": "It gives no free carriers.", "moment_bohr_magnetons": {"cell": 0.93, "in_the_dopant's_sphere": 0.12, "in_its_neighbours'": 0.19}, "undoped_gap_eV": 2.167, "gap_change_eV": -0.046, "conduction_edge": {"shift_eV": -0.024, "weight_kept_percent": 91, "on_the_dopant_percent": 5.6, "minority_spin_over_majority_eV": 0.043}, "valence_edge": {"shift_eV": 0.023, "weight_kept_percent": 97, "on_the_dopant_percent": 0.6, "minority_spin_over_majority_eV": 0.017}, "gap_between_the_cell's_filled_and_empty_bands_at_the_k_points_run_eV": -0.04, "impurity_bands_in_the_gap": [{"spin": "majority", "mean_eV": 1.29, "range_eV": [0.95, 1.38], "filled_percent": 97, "on_the_dopant_percent": 23, "on_its_neighbours_percent": 42, "can_hold_electrons": 1}, {"spin": "minority", "mean_eV": 1.68, "range_eV": [1.34, 1.77], "filled_percent": 3, "on_the_dopant_percent": 23, "on_its_neighbours_percent": 40, "can_hold_electrons": 1}], "energies_looked_at_eV": [-1.1, 3.5], "notes": ["The cell's own gap is negative, as its filled and empty bands overlap."]}, "agreement": "The methods agree on the number of free carriers. At the undoped lattice the gap narrows in HSE06, r²SCAN, TASK and LAK."}, "run_times": ["PBEsol relaxation of a doped cell in VASP, 6 runs (64 atoms): 303 to 525 s each on 8 vCPUs (Intel Xeon).", "r²SCAN relaxation of a doped cell in VASP, 2 runs (64 atoms): 324 to 2,017 s each on 32 vCPUs (AMD EPYC, Intel Xeon).", "r²SCAN stress of the doped cell in VASP (64 atoms): 991 s on 32 vCPUs (AMD EPYC).", "r²SCAN stress of the undoped cell in VASP (64 atoms): 342 s on 32 vCPUs (AMD EPYC).", "r²SCAN bands of the doped cell in VASP (64 atoms): 1,014 s on 32 vCPUs (AMD EPYC).", "r²SCAN bands of the undoped cell in VASP (64 atoms): 396 s on 32 vCPUs (AMD EPYC).", "TASK bands of the doped cell in VASP (64 atoms): 811 s on 32 vCPUs (AMD EPYC).", "TASK bands of the undoped cell in VASP (64 atoms): 392 s on 32 vCPUs (Intel Xeon).", "LAK bands of the doped cell in VASP (64 atoms): 913 s on 32 vCPUs (AMD EPYC).", "LAK bands of the undoped cell in VASP (64 atoms): 369 s on 32 vCPUs (AMD EPYC).", "HSE06 bands of the doped cell in VASP (64 atoms): 1,659 s on 32 vCPUs (AMD EPYC).", "HSE06 bands of the undoped cell in VASP (64 atoms): 956 s on 32 vCPUs (AMD EPYC)."]}